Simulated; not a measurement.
{"formula": "ScZr2Ni", "space_group": "Cmcm", "property": "relaxed structure and formation energy", "method": {"name": "r²SCAN", "program": "dft", "known_error": "On alloys and other crystals with few anions or none in our tests, it missed measured formation enthalpies by 0.05 eV per atom and volumes by 1.5% on average. Its competing phases and elements may have used one too. Put on one zero, their energies agreed within 0.13 meV per atom in nine of ten, but about one magnetic run in fifty ended in another state."}, "notes": ["A learned potential took the relaxation's first steps, and DFT finished it. No distortion of lower symmetry was looked for, except any that an order of spins or orbitals brings, so the crystal may be unstable against one.", "The hull is built from a list of measured and predicted phases of these elements, in the same method. Most of those were relaxed by a learned potential and then loosely by DFT, which in a few left the potential's cell as it was.", "In our tests the cohesive energies of 22 transition metals missed by 0.4 eV per atom on average, and a compound carries its elements' errors in proportion.", "The states at the Fermi level are averaged over about 0.1 eV.", "Our list of phases has no other structure of this formula, so none was compared."], "values": {"formation_energy_eV_per_atom": -0.216, "energy_above_hull_meV_per_atom": 52, "cohesive_energy_eV_per_atom": 5.23, "band_gap_eV": 0.0, "states_at_fermi_level_per_eV_per_atom": 0.93, "unenhanced_sommerfeld_coefficient_mJ_per_K2_per_mol_of_atoms": 2.19, "density_g_per_cm3": 5.97, "volume_Å3_per_atom": 19.89, "magnetic_order": "none", "dimensions_of_bonding": 3, "is_polar": false, "nearest_neighbours_Å": {"Zr–Ni": 2.62, "Sc–Ni": 2.65}, "neighbours": {"Sc": "3 Ni (2 at 2.65 and 1 at 3.19 Å, the nearest two 75° apart), 2 Sc at 3.24 Å and 10 Zr (4 at 3.30, 4 at 3.33 and 2 at 3.55 Å)", "Zr": "3 Ni (2 at 2.62 and 1 at 3.19 Å, the nearest two 76° apart), 5 Zr (1 at 3.01, 2 at 3.09 and 2 at 3.24 Å) and 5 Sc (2 at 3.30, 2 at 3.33 and 1 at 3.55 Å)", "Ni": "6 Zr (4 at 2.62 and 2 at 3.19 Å) and 3 Sc (2 at 2.65 and 1 at 3.19 Å)"}, "shortest_distances_of_other_pairs_Å": {"Ni–Ni": 3.24}, "lowest_mixture_of_other_formulas": [{"formula": "ScZrNi", "space_group": "Pnma", "share_of_atoms": 0.656, "formation_energy_eV_per_atom": -0.357, "structure_is_by_analogy": true}, {"formula": "ScZr8", "space_group": "P6/mmm", "share_of_atoms": 0.281, "formation_energy_eV_per_atom": -0.02, "structure_is_by_analogy": true}, {"formula": "ZrNi", "space_group": "Cmcm", "share_of_atoms": 0.062, "formation_energy_eV_per_atom": -0.456, "structure_is_from": "the Materials Project"}], "energy_above_that_mixture_meV_per_atom": 52}, "structure": {"cell": {"a": 3.239, "b": 10.584, "c": 9.285}, "sites": [["Sc", "4c", 0, 0.0788, 0.25], ["Zr", "8f", 0, 0.3657, 0.0525], ["Ni", "4c", 0, 0.7773, 0.25]], "relaxed_in": "r²SCAN", "before_relaxation": {"source": "a calculated one from the Alexandria database", "space_group": "Cmcm", "cell": {"a": 3.249, "b": 10.597, "c": 9.297}, "sites": [["Sc", "4c", 0, 0.0759, 0.25], ["Zr", "8f", 0, 0.3657, 0.05], ["Ni", "4c", 0, 0.7745, 0.25]]}}, "notes_on_the_results": {"notes": ["The formation energy is relative to hcp Sc (ferromagnetic in r²SCAN, unlike the real metal; the moments lower it by about 40 meV per atom), ω-Zr (lower in r²SCAN than its usual form) and ferromagnetic fcc Ni.", "The relaxed crystal is itself among the listed phases, one from Alexandria.", "No lower state came from starting with parallel or opposed spins."]}, "run_times": {"relaxation_and_ground_state": ["The learned potential PET-OMat, first guess at the structure, which DFT may not use (8 atoms): 9 s on 4 vCPUs (Intel Xeon).", "r²SCAN single point, 12 runs (8 atoms): from 7 s (80 k-points, spin-polarised) to 57 s (192 k-points, spin-polarised, light settings) on 4 vCPUs, summing to 4.1 min.", "r²SCAN relaxation (8 atoms, 288 k-points, 5 steps): 36 s on 16 vCPUs (Intel Xeon).", "r²SCAN single point with band energies (8 atoms, 288 k-points, bands at 238 k-points): 9 s on 16 vCPUs (AMD EPYC).", "Together these used 29 vCPU-minutes."]}}